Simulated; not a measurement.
{"formula": "AgIr2O6", "space_group": "P-31m", "property": "Mössbauer parameters", "of": {"nucleus": "193Ir"}, "method": {"name": "r²SCAN", "program": "dft", "known_error": "These runs use the DFT code's usual PAW data, as the ground state did."}, "notes": ["The hyperfine field rests on the calculated magnetic order, leaves out its orbital and dipolar parts, which can be as large, and isn't given as a value. It has hardly been tested at this nucleus, and may be several times off.", "Spin–orbit coupling is left out, which can move the gradients at and beside Ir. In our tests it moved some heavy elements' by next to nothing, and Bi's in Bi₂Se₃ by over half.", "The gradients are those of the magnetic state, whose order, uneven filling of the orbitals or slight distortion can give a site a gradient or an asymmetry that the structure's symmetry forbids.", "The gradient at Ir depends on how its open d shell is filled, which spin–orbit coupling, left out here, can change. In our tests on four salts of Fe with nearly degenerate d orbitals, the splittings were mostly 1.6 to 3 times too large.", "Where the asymmetry is near 1, the signs and Vzz's axis say little.", "The remaining notes are on the crystal's structure and ground state.", "Without a U, r²SCAN can turn an insulating oxide or halide with moments into a metal.", "The magnetic orders were compared without spin–orbit coupling, which is strong on Ir, and can change which is lowest.", "r²SCAN can give a metal moments that are too large, or that the real one lacks, and can choose the wrong order."], "caution": "The crystal's structure or ground state is in some doubt; see the notes after the results.", "values": {"sites": {"Ir": {"isomer_shift_mm_per_s": 0.05, "quadrupole_splitting_mm_per_s": -0.75, "Vzz_1e21_V_per_m2": -4.27, "asymmetry": 0.92, "Vzz_axis": "at right angles to c", "contact_hyperfine_field_T": null}}}, "structure": {"cell": {"a": 5.226, "c": 4.605}, "sites": [["Ag", "1a", 0, 0, 0], ["Ir", "2d", "1/3", "2/3", 0.5], ["O", "6k", 0.3734, 0, 0.2745]], "relaxed_in": "r²SCAN", "starting_structure": "a calculated one from the Alexandria database"}, "ground_state": {"method": "r²SCAN", "program": "dft", "energy_above_hull_meV_per_atom": 54, "magnetic_order": "antiferromagnetic"}, "notes_on_the_results": {"notes": ["The parameters are for atoms at rest. Velocities are for the γ ray of 73 keV. The splitting has the sign of eQVzz, for the ground level's tabulated quadrupole moment Q of +751 mb (Stone, IAEA, INDC(NDS)-0833, 2021).", "At Ir the calculation gives a contact hyperfine field of size 21.5 T.", "By Löwdin's projections in the DFT code, Ir's d orbitals hold 6.78 electrons, and dxy + dx²−y² − (dxz + dyz)/2 − dz² is 0.00, with z along the axis of Vzz. These counts move charge from anions to cations, so they compare only between sites with like neighbours, and to about 0.03 electron. A positive imbalance makes Vzz more positive, but uneven p orbitals, which aren't counted, often outweigh it.", "The isomer shift is against Ir metal, from the density at the nucleus by a straight line that is fitted to the measured shifts of 7 sites. So few sites make the known error itself unsure, and five of them are complex ions, which we calculated in salts of our own choice.", "The remaining notes are on the crystal's structure and ground state.", "In its magnetic order, a distortion strains the crystal by up to 1.2% and shifts atoms by up to 0.01 Å, which is averaged out in the structure that is given."]}, "run_times": {"this_property": ["r²SCAN single point with electric field gradients (18 atoms, 840 k-points, spin-polarised): 68 s on 16 vCPUs (Intel Xeon).", "r²SCAN single point with electric field gradients on a coarser k-mesh as a check (18 atoms, 392 k-points, spin-polarised): 68 s on 16 vCPUs (Intel Xeon).", "r²SCAN single point (18 atoms, 550 k-points, spin-polarised): 80 s on 16 vCPUs (AMD EPYC).", "Together these used 58 vCPU-minutes."]}}